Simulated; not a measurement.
{"material": "amorphous Hf₆₀Al₁₆Zr₁₆Ba₈ oxide", "nominal_atomic_percent": {"Al": 5.63, "Ba": 2.82, "Hf": 21.13, "O": 64.79, "Zr": 5.63}, "how_its_cells_were_made": "The learned potential PET-MAD-S 1.6 cooled 6 melts of about 100 atoms (starting temperature 4200 to 4500 K) at 92 to 99 K/ps, with its pressure corrected to DFT's, to 45% of their starting temperature, and then to 300 K in a few ps. VASP, in r²SCAN+rVV10 without spin, then relaxed each glass's atoms and volume at 0 K. Springs kept the hot anions from pairing. So fast a quench leaves more disorder than a real glass has, and the composition may really crystallise or unmix.", "cell": "Number 6 of 6. One cell's values scatter about the glass's.", "atoms_in_the_cell": {"Al": 6, "Ba": 3, "Hf": 21, "O": 66, "Zr": 6}, "structure": {"method": "A learned potential's quench, last relaxed in r²SCAN+rVV10 by our DFT code.", "cubic_cell_side_angstrom": 11.03, "positions_angstrom": {"Al": [[3.43, 5.93, 0.42], [5.76, 9.8, 8.48], [10.49, 10.09, 10.6], [7.95, 8.55, 1.3], [8.67, 1.39, 0.19], [6.29, 10.91, 0.31]], "Ba": [[4.85, 2.54, 10.21], [8.57, 6.33, 3.57], [10.67, 3.63, 8.84]], "Hf": [[3.23, 6.32, 4.09], [8.33, 11.01, 3.26], [2.33, 3.21, 1.74], [0.74, 3.91, 4.69], [0.45, 8.98, 3.68], [2.97, 4.84, 7.34], [8.41, 0.8, 8.35], [5.11, 7.81, 1.77], [0.75, 0.63, 2.06], [5.87, 6.39, 5.61], [0.22, 10.41, 7.31], [5.84, 6.42, 9.25], [3.14, 9.09, 5.99], [3.91, 2.98, 4.61], [0.28, 6.26, 0.84], [8.89, 8.85, 5.93], [6.6, 3.6, 7.02], [0.17, 6.5, 6.4], [9.9, 3.42, 2.0], [7.04, 2.96, 3.83], [1.41, 7.66, 9.14]], "O": [[10.58, 4.59, 6.2], [7.16, 6.91, 1.41], [5.26, 3.4, 3.23], [10.21, 1.57, 1.15], [8.05, 2.78, 8.05], [7.76, 0.37, 1.36], [4.07, 7.29, 5.99], [2.27, 1.42, 0.83], [0.18, 7.67, 2.21], [8.82, 2.0, 3.45], [9.54, 5.47, 1.03], [10.66, 9.93, 5.51], [2.07, 10.88, 6.72], [1.26, 5.86, 8.05], [0.62, 2.48, 3.08], [7.86, 10.46, 5.22], [2.2, 3.3, 8.37], [4.82, 6.94, 11.02], [6.17, 0.65, 3.6], [10.66, 7.01, 10.09], [7.99, 6.32, 9.81], [0.7, 4.18, 0.99], [3.18, 1.8, 3.17], [6.65, 0.09, 7.63], [3.56, 4.22, 0.6], [3.97, 5.93, 8.62], [9.08, 9.02, 11.03], [4.2, 1.28, 5.74], [7.04, 4.6, 5.16], [10.55, 4.77, 3.41], [7.22, 0.97, 10.1], [6.13, 4.68, 10.22], [8.34, 8.96, 2.95], [4.45, 9.88, 4.54], [1.97, 6.44, 10.72], [4.7, 9.72, 7.09], [7.33, 7.68, 5.59], [2.77, 8.94, 9.69], [1.78, 5.63, 5.47], [9.6, 7.31, 7.39], [2.18, 8.07, 4.38], [3.82, 9.39, 1.6], [10.38, 1.11, 7.58], [6.38, 9.27, 1.05], [7.84, 4.14, 2.36], [3.08, 0.79, 9.19], [4.26, 4.86, 5.5], [2.19, 2.96, 5.86], [4.69, 3.16, 7.56], [6.7, 8.32, 8.8], [10.33, 10.55, 2.95], [5.15, 10.32, 10.01], [3.3, 6.6, 2.07], [2.54, 4.35, 3.51], [10.34, 7.6, 4.9], [8.66, 3.19, 0.09], [9.64, 0.48, 9.99], [5.26, 6.86, 3.66], [8.97, 9.8, 7.74], [6.63, 2.11, 5.68], [6.37, 5.61, 7.45], [1.42, 8.28, 7.08], [0.03, 9.3, 9.11], [0.92, 10.31, 0.47], [1.9, 10.45, 3.25], [4.87, 0.68, 1.06]], "Zr": [[5.87, 0.05, 5.64], [3.14, 10.53, 10.77], [8.91, 7.94, 9.17], [7.66, 5.02, 0.44], [2.98, 1.64, 7.4], [4.08, 0.0, 2.86]]}}, "density": {"method": "The volume that VASP's r²SCAN+rVV10 gave after the learned potential's quench.", "known_error": "It was 4% from the measured density (root mean square) in 45 oxide glasses and dense films.", "g_per_cm3": 7.33}, "thermal_conductivity": {"method": "Calculated by the harmonic theory of Allen and Feldman, in r²SCAN+rVV10 without spin, by our plane-wave PAW DFT code. That relaxed the cell's atoms again at its volume, to 0.003 eV/Å, and found its force constants by perturbation theory, at 500 eV and Γ. They were interpolated to 4×4×4 wavevectors, with the long-ranged forces of the Born charges. A mode's diffusivity sums its couplings to the others by the heat flux, and we gave that sum's delta function a Gaussian's standard deviation of 1.1 meV, which is four spacings of the lower half of the modes. The modes have Bose–Einstein statistics, and the structure is frozen at every temperature. Anharmonicity, the long free paths of sound waves, any electrons' heat and a film's interfaces are left out.", "known_error": "It usually reads low, and it failed its check on films. For about 55 bulk oxide glasses at room temperature, it gave a median 0.8 of the measured value, and 0.65 to 1.1 for eight in ten. About a quarter of those were measured as diffusivities, which we multiplied by our own heat capacities. For 19 oxide and nitride films the median was 0.8 too, but that range was 0.5 to 1.6, and it predicted the changes between one laboratory's films no better than assuming none. In–Zn and In–Ga–Zn oxides read 0.45 to 0.75, and no oxide of Hf or Zr could be checked. Other temperatures are nearly unchecked, and the cold values can be much lower still, as Si₃N₄'s was at 100 K.", "cautions": ["Some of these results are doubtful; see the notes after them."], "at_300_k_w_per_m_k": 0.786, "along_x_y_and_z_at_300_k_w_per_m_k": [0.772, 0.794, 0.791], "by_temperature_w_per_m_k": {"100 K": 0.395, "150 K": 0.541, "200 K": 0.65, "250 K": 0.729, "300 K": 0.786, "400 K": 0.858, "500 K": 0.899, "600 K": 0.923}, "notes_on_the_results": {"cautions": ["In this cell, some interpolated modes away from Γ are imaginary, and are left out.", "In this cell, halving or doubling the Gaussian changes the value at 100 K by 11%."]}}, "dielectric_response": {"method": "Perturbation theory in r²SCAN+rVV10 by our DFT code, on a shifted 2×2×2 mesh, with the ions' part from the harmonic modes at Γ. One soft mode can dominate that part in a cell.", "known_error": "These weren't themselves checked against measurements. In 356 oxide cells both constants were a median 2% above those of a method in VASP, whose static constant erred by about 25% against measured oxides. That one was 1.6 to 1.8 times too high for five of nine films with much La or Zr, and only 0.4 to 0.6 of the four highest measured constants, those of Nb₂O₅, SrTa₂O₆, LaLuO₃ and a bismuth borate.", "electronic_dielectric_constant": 4.01, "static_dielectric_constant": 18.1, "mean_born_charges_e": {"Al": 2.93, "Ba": 2.84, "Hf": 4.87, "O": -2.41, "Zr": 5.16}}, "run_times": ["r²SCAN+rVV10 relaxation, perturbation theory with a field and Allen–Feldman sums in our DFT code (102 atoms): 809 s on 16 vCPUs (AMD EPYC)."]}